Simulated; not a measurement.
{"formula": "ZrIr", "space_group": "Pm-3m", "property": "optical response and colour of a metal", "method": {"name": "r²SCAN", "program": "dft", "known_error": "In our tests on 21 metals, its reflectance near 633 nm missed the measured one by 4 percentage points in the median, but by 19 to 28 in copper, TiN and AuAl₂, and in an earlier test by 38 in VN."}, "notes": ["The spectrum is that of independent particles, without local fields or spin–orbit coupling. The free electrons' damping isn't calculated, but taken as 0.1 eV. The transitions between bands are smeared by 0.1 eV, and their lifetimes, which would smooth peaks and dips, are left out.", "A reflectance is a flat surface's at normal incidence, and the colour is that of its mirror reflection in daylight. They and ε are means over polarisations. The film is free-standing and has that mean ε, and the sunlight is AM1.5G. The sphere is far smaller than the wavelength, and a value for a range is a mean over photon energy. The dip is the lowest clear local minimum from 390 to 750 nm, and its place is only rough.", "The lowest plasmon is taken as the first energy at which ε₁ rises through zero with an ε₂ under 2, or under 5 if that zero is sharp. The strongest peak of energy loss can lie far higher. Over 8 eV ε₁ often grazes zero, so the plasmon can be many eV wide, and another zero could have counted. Its energy hasn't been tested against measurement.", "The remaining notes are on the crystal's structure and ground state.", "A real form can lie above another if it is made at high pressure or temperature. DFT can also misrank two forms, as r²SCAN puts rutile above anatase, and hcp Co above bcc."], "values": {"unscreened_plasma_energy_of_free_electrons_eV": 7.39, "lowest_plasmon_eV": 10.68, "interband_onset_eV": null, "reflectance_percent": {"450 nm": 38, "550 nm": 29, "633 nm": 54, "650 nm": 60}, "permittivity_at_633_nm": {"ε1": -4.3, "ε2": 6.2}, "dip_in_reflectance": {"wavelength_nm": 550, "reflectance_percent": 29}, "interband_ε2": {"0.5 eV": 29, "0.75 eV": 29, "1 eV": 28, "1.25 eV": 14, "1.5 eV": 9.1, "2 eV": 5.3, "3 eV": 14, "5 eV": 12}, "plasmonic_quality_−ε1/ε2_at_633_nm": 0.7, "colour_CIELAB": {"L*": 65, "a*": 19, "b*": -5, "C*": 20}, "sunlight_absorbed_by_an_opaque_piece_percent": 36, "daylight_through_a_10_nm_film_percent": 52, "absorption_of_a_small_sphere_in_water_um2_per_um3": {"400 to 700 nm": 18, "700 to 1350 nm": 4.5}, "mean_interband_ε2_from_800_to_2500_nm": 22}, "structure": {"cell": {"a": 3.293}, "sites": [["Zr", "1a", 0, 0, 0], ["Ir", "1b", 0.5, 0.5, 0.5]], "relaxed_in": "r²SCAN", "starting_structure": "a calculated one from the Materials Project"}, "ground_state": {"method": "r²SCAN", "program": "dft", "energy_above_hull_meV_per_atom": 129, "magnetic_order": "none"}, "notes_on_the_results": {"notes": ["The mean ε₁ first rises through zero at 2.12 eV, but with an ε₂ of 5.9 that is too damped to count as a plasmon. The lowest zero that is sharp, or has little loss, is the plasmon at 10.68 eV.", "Up to 8 eV, the mean ε₂ of the transitions between bands has local peaks of 24 at 4.0 eV and 13 at 6.0 eV. It is already over 1 at 0.3 eV, the lowest energy that is looked at, so no onset is given. A clear window, in which it stays under 1 just above the plasmon, is looked for only where the plasmon lies under 5 eV.", "Between 0.5 and 5 eV, a small sphere of it in water absorbs with its most prominent peak at 2.01 eV, where its cross-section for each volume is 36 μm² per μm³ and ε is −2.9 + 5.9i. The sphere's plasmon needs ε₁ near −3.5 and a small ε₂.", "The remaining notes are on the crystal's structure and ground state.", "The crystal lies 129 meV per atom above another structure of this formula, one from the Materials Project in space group Cmcm."]}, "run_times": {"this_property": ["r²SCAN single point with independent-particle optics (2 atoms, 13×13×13 k-mesh, 22 empty bands): 18 s on 4 vCPUs (AMD EPYC)."]}}